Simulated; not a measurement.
{"material": "AlN with Yb on 25% of the cation sites, stress-free", "series": ["AlN with 12 X on cation sites, in a cell of 48 formula units, stress-free: the element X changes", "AlN with n Yb on cation sites, in a cell of 48 formula units, stress-free: the number n changes"], "method": "Plane-wave PAW DFT in our DFT code, with static nuclei, in a neutral periodic cell of 48 formula units, Al36Yb12N48. Structures were searched with the learned potential PET-MAD, which also proposed the steps, and relaxed on r²SCAN+rVV10's forces at the k-point (¼, ¼, ¼). Values in r²SCAN, PBEsol and LDA are each relaxed again in that functional, on its own lattice, and HSE06's are single points on the r²SCAN+rVV10 structures. Energies, gaps and charges are taken on four k-points that include Γ, after a search for lower electronic states, which also tries spin in the main method, and in the others if the gap is narrow. A gap is between the last filled and the first empty level there, a defect's included. The smooth cutoff is centred at 570 eV, or 510 eV in HSE06. The cell's size and c/a are free, and it keeps its hexagonal or cubic shape. The cations are in one fixed quasi-random arrangement. The 4f shell of Yb is held in the core. Coordinations are Hoppe's effective ones, with their weighted bond lengths. The layered structure is the wurtzite's own cell, relaxed with each column's mean buckling held at zero, so it needn't be a minimum. Rock salt and zinc blende have a quasi-random arrangement of their own. Two cells' levels are lined up by the mean electrostatic potential at their N atoms. There is no vibrational, surface or interface energy.", "known_errors": ["The checks against measurements give mean differences, for r²SCAN+rVV10 unless another method is named. Our marks were set beforehand. A value's is in brackets, and changes between compositions or stresses have to be within 50% of their size, with 80% going the right way.", "The lattice constant a, against AlScN and GaScN films: 0.8% off on 13 values (mark 1%); the changes are 31% off; 9 of 9 go the right way. This met our marks.", "The ratio c/a, against AlScN, AlBN, GaScN and ZnMgO films: 0.9% off on 20 values (mark 1.5%); the changes are 33% off; 12 of 12 go the right way. This met our marks.", "The HSE06 gap, against AlScN, AlBN, AlYN and ZnMgO films: 12% off on 13 values (mark 10%); the changes are 39% off; 7 of 8 go the right way. This missed our marks.", "The dopant's share past which rock salt is lower than wurtzite, against where it first appears in films: 33% off on 4 values (mark 25%). This missed our marks. It's 49% against 35 to 40% in AlScN, 37% against 58% in ZnMgO, and 19% against 30% in AlCrN.", "Other dopants weren't checked, nor the effects of vacancies or strain.", "VASP's r²SCAN+rVV10 differs by 1% on 7 energies (of 339 meV per formula unit on average).", "In undoped crystals, on 33 energies (of 350 meV per formula unit on average), the differences from the RPA are 3% for r²SCAN+rVV10, 5% for r²SCAN, 9% for PBEsol, 6% for LDA and 4% for HSE06.", "A doped cell's stress-free phases are searched twice, the second time harder. So a lower form may remain.", "Another quasi-random arrangement of the dopants changed 36 energies between phases by 5% on average, and 27 meV per formula unit at most."], "energy_over_the_wurtzite_phase_meV_per_formula_unit": {"layered hexagonal (held flat)": {"r²SCAN+rVV10": 203.9, "r²SCAN": 213.3, "PBEsol": 164.5, "LDA": 162.1, "HSE06": 205.2, "methods_agree_on_the_sign": "yes"}, "rock salt": {"r²SCAN+rVV10": 306.1, "r²SCAN": 350.4, "PBEsol": 221.8, "LDA": 210.3, "HSE06": 320.9, "methods_agree_on_the_sign": "yes"}, "zinc blende": {"r²SCAN+rVV10": 110.9, "r²SCAN": 110.2, "PBEsol": 103.2, "LDA": 105.6, "HSE06": 116.2, "methods_agree_on_the_sign": "yes"}}, "lowest_of_these": {"r²SCAN+rVV10": "wurtzite", "r²SCAN": "wurtzite", "PBEsol": "wurtzite", "LDA": "wurtzite", "HSE06": "wurtzite"}, "changes": {"from": "AlN, stress-free", "the layered hexagonal (held flat) phase's energy over the wurtzite phase's, in meV per formula unit": {"r²SCAN+rVV10": -13.5, "r²SCAN": -14.1, "PBEsol": -20.2, "LDA": -19.1, "HSE06": -10.7, "methods_agree_on_the_sign": "yes"}, "the rock salt phase's energy over the wurtzite phase's, in meV per formula unit": {"r²SCAN+rVV10": 5.2, "r²SCAN": 8.2, "PBEsol": 13.1, "LDA": 16.3, "HSE06": 30.5, "methods_agree_on_the_sign": "yes"}, "the zinc blende phase's energy over the wurtzite phase's, in meV per formula unit": {"r²SCAN+rVV10": 63.0, "r²SCAN": 61.9, "PBEsol": 58.7, "LDA": 60.5, "HSE06": 63.9, "methods_agree_on_the_sign": "yes"}, "the wurtzite phase's gap, in eV": {"r²SCAN+rVV10": -1.19, "r²SCAN": -1.18, "PBEsol": -1.0, "LDA": -1.21, "HSE06": -1.21, "methods_agree_on_the_sign": "yes"}, "the wurtzite phase's last filled and first empty levels, in eV": {"HSE06": [0.2, -1.01]}}, "phases": {"wurtzite": {"search": "PET-MAD relaxed 51 starts, of which 51 kept this phase, and r²SCAN+rVV10 refined 2.", "r²SCAN+rVV10": {"a_A": 3.267, "c_A": 5.084, "c_over_a": 1.556, "mean_u": 0.3901, "least_and_most_buckling_of_a_column_A": [0.23, 0.69], "volume_per_cation_site_A3": 23.49, "by_element": {"Al": {"coordination": 4.0, "bond_A": 1.91, "bader_charge_e": 2.49}, "Yb": {"coordination": 4.0, "bond_A": 2.181, "bader_charge_e": 1.91}, "N": {"coordination": 3.6, "bond_A": 1.941, "bader_charge_e": -2.35}}}, "r²SCAN": {"a_A": 3.271, "c_A": 5.096}, "PBEsol": {"a_A": 3.273, "c_A": 5.083}, "LDA": {"a_A": 3.247, "c_A": 5.036}, "gap_eV": {"r²SCAN+rVV10": 3.7, "r²SCAN": 3.72, "PBEsol": 3.11, "LDA": 3.21, "HSE06": 4.42}}, "layered hexagonal (held flat)": {"r²SCAN+rVV10": {"a_A": 3.438, "c_A": 4.404, "c_over_a": 1.281, "mean_u": 0.5, "least_and_most_buckling_of_a_column_A": [0.0, 0.0], "volume_per_cation_site_A3": 22.55, "by_element": {"Al": {"coordination": 4.3, "bond_A": 1.966, "bader_charge_e": 2.5}, "Yb": {"coordination": 4.8, "bond_A": 2.199, "bader_charge_e": 1.91}, "N": {"coordination": 4.1, "bond_A": 2.004, "bader_charge_e": -2.35}}}, "r²SCAN": {"a_A": 3.443, "c_A": 4.416}, "PBEsol": {"a_A": 3.449, "c_A": 4.393}, "LDA": {"a_A": 3.421, "c_A": 4.351}, "gap_eV": {"r²SCAN+rVV10": 2.27, "r²SCAN": 2.3, "PBEsol": 1.83, "LDA": 1.76, "HSE06": 2.98}, "last_filled_and_first_empty_levels'_shifts_from_the_wurtzite_phase_eV": {"HSE06": [1.2, -0.24]}}, "rock salt": {"search": "PET-MAD relaxed 51 starts, of which 51 kept this phase, and r²SCAN+rVV10 refined 2.", "r²SCAN+rVV10": {"a_A": 4.277, "volume_per_cation_site_A3": 19.55, "by_element": {"Al": {"coordination": 5.5, "bond_A": 2.061, "bader_charge_e": 2.51}, "Yb": {"coordination": 5.8, "bond_A": 2.252, "bader_charge_e": 1.93}, "N": {"coordination": 5.3, "bond_A": 2.095, "bader_charge_e": -2.37}}}, "r²SCAN": {"a_A": 4.286}, "PBEsol": {"a_A": 4.278}, "LDA": {"a_A": 4.241}, "gap_eV": {"r²SCAN+rVV10": 2.36, "r²SCAN": 2.43, "PBEsol": 1.79, "LDA": 1.7, "HSE06": 3.08}, "last_filled_and_first_empty_levels'_shifts_from_the_wurtzite_phase_eV": {"HSE06": [0.89, -0.46]}}, "zinc blende": {"search": "PET-MAD relaxed 51 starts, of which 51 kept this phase, and r²SCAN+rVV10 refined 2.", "r²SCAN+rVV10": {"a_A": 4.556, "volume_per_cation_site_A3": 23.64, "by_element": {"Al": {"coordination": 4.0, "bond_A": 1.914, "bader_charge_e": 2.48}, "Yb": {"coordination": 4.0, "bond_A": 2.17, "bader_charge_e": 1.89}, "N": {"coordination": 3.6, "bond_A": 1.944, "bader_charge_e": -2.33}}}, "r²SCAN": {"a_A": 4.563}, "PBEsol": {"a_A": 4.562}, "LDA": {"a_A": 4.524}, "gap_eV": {"r²SCAN+rVV10": 3.32, "r²SCAN": 3.36, "PBEsol": 2.81, "LDA": 2.83, "HSE06": 4.04}, "last_filled_and_first_empty_levels'_shifts_from_the_wurtzite_phase_eV": {"HSE06": [-0.11, -0.49]}}}, "r²SCAN+rVV10_structure_of_the_wurtzite_phase": {"cell_A": [[9.8, 0.0, 0.0], [0.0, 11.316, 0.0], [0.0, 0.0, 10.169]], "fractional_positions": {"Al": "0.9994 0.0060 0.9981; 0.1585 0.2528 0.0030; 0.9968 0.1619 0.2501; 0.1600 0.4118 0.2452; 0.9902 0.0025 0.5028; 0.1454 0.2557 0.4994; 0.9914 0.1702 0.7510; 0.1525 0.4156 0.7535; 0.9989 0.4992 0.9957; 0.0032 0.6733 0.2555; 0.1517 0.9221 0.2621; 0.9913 0.4978 0.5055; 0.1503 0.7550 0.5069; 0.9858 0.6631 0.7448; 0.1544 0.9201 0.7461; 0.3265 0.1766 0.2679; 0.5065 0.4069 0.2629; 0.5129 0.2471 0.4950; 0.3323 0.4942 0.0087; 0.5036 0.7481 0.9958; 0.5116 0.9235 0.2625; 0.5154 0.7512 0.5086; 0.5086 0.9104 0.7436; 0.8374 0.2468 0.9965; 0.6734 0.1582 0.2635; 0.6788 0.9959 0.5050; 0.8340 0.2496 0.5066; 0.6783 0.1627 0.7431; 0.8397 0.4168 0.7533; 0.6659 0.5027 0.9966; 0.8380 0.7470 0.9959; 0.8414 0.9194 0.2547; 0.6811 0.5028 0.5090; 0.8342 0.7507 0.5041; 0.6811 0.6717 0.7536; 0.8434 0.9141 0.7466", "Yb": "0.1457 0.7517 0.9921; 0.3322 0.9980 0.0111; 0.5075 0.2566 0.0109; 0.3328 0.9935 0.4823; 0.3238 0.1648 0.7339; 0.5077 0.4163 0.7359; 0.3328 0.6735 0.2417; 0.3231 0.4938 0.4817; 0.3312 0.6720 0.7422; 0.6774 0.9924 0.9922; 0.8410 0.4119 0.2426; 0.6708 0.6723 0.2402", "N": "0.9998 0.0039 0.1897; 0.1585 0.2476 0.1938; 0.9924 0.1635 0.4395; 0.1313 0.4087 0.4284; 0.9962 0.0085 0.6894; 0.1355 0.2610 0.6851; 0.9988 0.1692 0.9409; 0.1628 0.4166 0.9455; 0.0219 0.5176 0.1806; 0.1508 0.7674 0.2046; 0.9950 0.6623 0.4453; 0.1362 0.9111 0.4451; 0.9974 0.5008 0.6934; 0.1366 0.7587 0.6972; 0.9733 0.6493 0.9275; 0.1509 0.9323 0.9296; 0.3307 0.0056 0.2382; 0.5036 0.2409 0.2278; 0.3251 0.1929 0.4574; 0.5265 0.4122 0.4529; 0.3325 0.9734 0.6986; 0.5209 0.2333 0.6803; 0.3192 0.1795 0.9485; 0.4990 0.4357 0.9463; 0.3357 0.4745 0.2072; 0.5014 0.7792 0.1780; 0.3322 0.6914 0.4680; 0.5293 0.9068 0.4453; 0.3093 0.4881 0.6910; 0.5274 0.7516 0.6916; 0.3411 0.6579 0.9698; 0.4999 0.8988 0.9253; 0.6728 0.9997 0.2091; 0.8315 0.2278 0.1847; 0.6764 0.1601 0.4497; 0.8327 0.4136 0.4575; 0.6768 0.9963 0.6970; 0.8337 0.2528 0.6935; 0.6845 0.1729 0.9267; 0.8339 0.4133 0.9503; 0.6497 0.4885 0.1818; 0.8559 0.7623 0.1836; 0.6729 0.6637 0.4541; 0.8364 0.9136 0.4441; 0.6940 0.5135 0.6961; 0.8352 0.7542 0.6899; 0.6709 0.6685 0.9500; 0.8603 0.9033 0.9326"}}, "run_times": ["one phase's search with PET-MAD, and its r²SCAN+rVV10 relaxations in our DFT code (96 atoms): 209 s on 4 vCPUs (AMD EPYC).", "one phase's search with PET-MAD, and its r²SCAN+rVV10 relaxations in our DFT code, 5 runs (96 atoms): 99 to 335 s each on 8 vCPUs (AMD EPYC, Intel Xeon).", "one route's r²SCAN+rVV10 relaxations and elastic bands in our DFT code, with starts and steps from PET-MAD (96 atoms): 1,924 s on 8 vCPUs (Intel Xeon).", "r²SCAN+rVV10 single points in our DFT code, with a search for lower electronic states and Bader charges (96 atoms): 550 s on 8 vCPUs (Intel Xeon).", "the phases, bands and saddle relaxed again in r²SCAN, in our DFT code, with steps from PET-MAD (96 atoms): 1,447 s on 8 vCPUs (Intel Xeon).", "r²SCAN single points in our DFT code, with a search for lower electronic states (96 atoms): 294 s on 8 vCPUs (AMD EPYC 9755).", "the phases, bands and saddle relaxed again in PBEsol, in our DFT code, with steps from PET-MAD (96 atoms): 329 s on 8 vCPUs (Intel Xeon).", "PBEsol single points in our DFT code, with a search for lower electronic states (96 atoms): 182 s on 8 vCPUs (Intel Xeon).", "the phases, bands and saddle relaxed again in LDA, in our DFT code, with steps from PET-MAD (96 atoms): 426 s on 8 vCPUs (Intel Xeon).", "LDA single points in our DFT code, with a search for lower electronic states (96 atoms): 520 s on 8 vCPUs (Intel Xeon).", "HSE06 single points in our DFT code, with a search for lower electronic states (96 atoms): 828 s on 16 vCPUs (Intel Xeon)."]}